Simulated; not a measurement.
{"formula": "Mo3Si", "space_group": "Pm-3n", "property": "relaxed structure and formation energy", "method": {"name": "r²SCAN", "program": "dft", "known_error": "On alloys and other crystals with few anions or none in our tests, it missed measured formation enthalpies by 0.05 eV per atom and volumes by 1.5% on average."}, "notes": ["A learned potential took the relaxation's first steps, and DFT finished it. No distortion of lower symmetry was looked for, except any that an order of spins or orbitals brings, so the crystal may be unstable against one.", "The hull is built from a list of measured and predicted phases of these elements, in the same method. Most of those were relaxed by a learned potential and then loosely by DFT, which in a few left the potential's cell as it was.", "In our tests the cohesive energies of 22 transition metals missed by 0.4 eV per atom on average, and a compound carries its elements' errors in proportion.", "The states at the Fermi level are averaged over about 0.1 eV.", "The formation energy is relative to bcc Mo and diamond Si.", "Our list of phases has no other structure of this formula, so none was compared."], "structure": {"cell": {"a": 4.885}, "sites": [["Mo", "6c", 0.25, 0, 0.5], ["Si", "2a", 0, 0, 0]], "relaxed_in": "r²SCAN", "before_relaxation": {"source": "a measured one from the Crystallography Open Database", "space_group": "Pm-3n", "cell": {"a": 4.889}, "sites": [["Mo", "6c", 0.25, 0, 0.5], ["Si", "2a", 0, 0, 0]]}}, "values": {"formation_energy_eV_per_atom": -0.329, "energy_above_hull_meV_per_atom": 0, "cohesive_energy_eV_per_atom": 5.72, "band_gap_eV": 0.0, "states_at_fermi_level_per_eV_per_atom": 0.44, "unenhanced_sommerfeld_coefficient_mJ_per_K2_per_mol_of_atoms": 1.03, "density_g_per_cm3": 9.0, "volume_Å3_per_atom": 14.57, "magnetic_order": "none", "dimensions_of_bonding": 3, "is_polar": false, "nearest_neighbours_Å": {"Mo–Mo": 2.44, "Mo–Si": 2.73}, "neighbours": {"Mo": "10 Mo (2 at 2.44 and 8 at 2.99 Å) and 4 Si at 2.73 Å", "Si": "12 Mo at 2.73 Å [icosahedron]"}, "lowest_mixture_of_other_formulas": [{"formula": "Mo5Si3", "space_group": "I4/mcm", "share_of_atoms": 0.667, "formation_energy_eV_per_atom": -0.399, "structure_is_from": "the Materials Project"}, {"formula": "Mo", "share_of_atoms": 0.333}], "energy_above_that_mixture_meV_per_atom": -63}, "measured": ["Measured at an unlisted temperature: a = 4.889 Å (Dopovidi Akademii Nauk Ukrains'koi RSR, Seriya A: Fiziko-Tekhnichni ta Matematichni Nauki, page 553, 1970; COD 1539541). The relaxed volume is 0.2% smaller.", "The measured enthalpy of formation is −0.324 ± 0.016 eV per atom, at 298 K, by combustion calorimetry, taken here to be of the form with space group Pm-3n (quoted by Czerny et al., Advanced Engineering Materials, 2024).", "The measured superconducting critical temperature is 1.3 K (quoted by Alekseevskiĭ, Soviet Physics Uspekhi, 1968).", "A measured enthalpy of formation is usually for about 298 K, and from the elements in their standard states. It includes zero-point motion and the heat that the compound and its elements take up from 0 K, which a calculated formation energy leaves out.", "Measured: density 8.97 g/cm³ (cubic, theoretical density).", "Measured: density 8.7 g/cm³ (A15).", "Measured: formation enthalpy -125.2 kJ/mol (single crystal, 298 K).", "Measured: formation enthalpy -118.4 kJ/mol (298 K, thermochemical tables).", "Measured: volume 14.61 Å³/atom (diffraction).", "Measured: volume 14.58 Å³/atom (diffraction).", "Measured: volume 14.64 Å³/atom (diffraction)."], "notes_on_the_results": {"notes": ["The relaxed crystal is itself among the listed phases, one from the Materials Project, and the Materials Project or the COD lists a sample in its space group.", "No lower state came from starting with parallel spins."]}, "run_times": {"relaxation_and_ground_state": ["r²SCAN single point, 5 runs (8 atoms): from 6 s (7×7×7 k-mesh, light settings) to 15 s (7×7×7 k-mesh, spin-polarised, light settings) on 4 vCPUs (Intel Xeon), summing to 53 s.", "r²SCAN relaxation (8 atoms, 500 k-points, 4 steps): 18 s on 4 vCPUs (Intel Xeon).", "r²SCAN single point with band energies (8 atoms, 500 k-points, bands at 85 k-points): 12 s on 4 vCPUs (Intel Xeon).", "Together these used 5.5 vCPU-minutes."]}}